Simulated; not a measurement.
{"formula": "FeNiAl5", "space_group": "Amm2", "property": "Mössbauer parameters", "of": {"nucleus": "57Fe"}, "method": {"name": "r²SCAN", "program": "dft", "known_error": "In our tests its isomer shifts missed 37 measured ones by 0.07 mm/s on average, and its splittings were typically a quarter off, but far more in FeSi, FeP and FeSe and where d orbitals are nearly degenerate."}, "notes": ["The parameters are for atoms at rest. Velocities are for the γ ray of 14.41 keV. The splitting has the sign of eQVzz, for the excited level's tabulated quadrupole moment Q of +160 mb (Stone, IAEA, INDC(NDS)-0833, 2021). A site's number counts its element's sites in the structure's order.", "The isomer shift is against α-iron, at room temperature, from the density at the nucleus by a straight line that is fitted to the measured shifts of 37 sites.", "The remaining notes are on the crystal's structure and ground state.", "r²SCAN puts the magnetic metals Cr, Fe and Co too low in energy beside many of their compounds, so one that has been made can seem unstable, most of all where that element is among its competing phases."], "caution": "Some of these results are doubtful; see the notes after them.", "structure": {"cell": {"a": 7.598, "b": 7.631, "c": 13.252}, "sites": [["Fe", "2a", 0, 0, 0], ["Fe", "2b", 0.5, 0, 0.3331], ["Fe", "4d", 0, 0.1907, 0.7305], ["Ni", "2a", 0, 0, 0.5417], ["Ni", "2b", 0.5, 0, 0.7949], ["Ni", "4e", 0.5, 0.1864, 0.6037], ["Al", "2a", 0, 0, 0.1993], ["Al", "2b", 0.5, 0, 0.1395], ["Al", "4c", 0.1852, 0, 0.8598], ["Al", "4c", 0.2468, 0, 0.6684], ["Al", "4c", 0.3084, 0, 0.4721], ["Al", "4d", 0, 0.2088, 0.4033], ["Al", "4e", 0.5, 0.2074, 0.9318], ["Al", "8f", 0.1898, 0.2049, 0.0718], ["Al", "8f", 0.3021, 0.2045, 0.2665]], "relaxed_in": "r²SCAN", "starting_structure": "a calculated one from the Materials Project"}, "values": {"sites": {"Fe1": {"isomer_shift_mm_per_s": -0.07, "quadrupole_splitting_mm_per_s": 0.1, "Vzz_1e21_V_per_m2": 0.54, "asymmetry": 0.66, "Vzz_axis": "along c"}, "Fe2": {"isomer_shift_mm_per_s": -0.04, "quadrupole_splitting_mm_per_s": -0.28, "Vzz_1e21_V_per_m2": -1.65, "asymmetry": 0.31, "Vzz_axis": "along a"}, "Fe3": {"isomer_shift_mm_per_s": 0.19, "quadrupole_splitting_mm_per_s": 0.2, "Vzz_1e21_V_per_m2": 1.17, "asymmetry": 0.4, "Vzz_axis": "towards a neighbouring Al"}}, "mean_isomer_shift_mm_per_s": 0.07}, "ground_state": {"method": "r²SCAN", "program": "dft", "energy_above_hull_meV_per_atom": 44, "magnetic_order": "none"}, "notes_on_the_results": {"notes": ["At Fe1, a coarser mesh of k-points changes the quadrupole splitting by 0.01 mm/s.", "At Fe3, a coarser mesh of k-points changes the quadrupole splitting by 0.01 mm/s.", "By Löwdin's projections, Fe1's d orbitals hold 7.36 electrons, and dxy + dx²−y² − (dxz + dyz)/2 − dz² is −0.05, with z along the axis of Vzz; Fe2's d orbitals hold 7.33 electrons, and dxy + dx²−y² − (dxz + dyz)/2 − dz² is −0.02, with z along the axis of Vzz; Fe3's d orbitals hold 7.21 electrons, and dxy + dx²−y² − (dxz + dyz)/2 − dz² is −0.01, with z along the axis of Vzz. These counts move charge from anions to cations, so they compare only between sites with like neighbours, and to about 0.03 electron. A positive imbalance makes Vzz more positive, but uneven p orbitals, which aren't counted, often outweigh it."]}, "run_times": {"this_property": ["r²SCAN single point with electric field gradients, 2 runs (28 atoms): 38 s (256 k-points) and 53 s (128 k-points) on 16 vCPUs.", "r²SCAN single point (28 atoms, 240 k-points): 45 s on 16 vCPUs (AMD EPYC).", "Together these used 36 vCPU-minutes."]}}